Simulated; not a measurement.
{"formula": "Ca2In17", "space_group": "R-3m", "property": "orbital make-up of the electronic states", "method": {"name": "r²SCAN, with Löwdin's projections of the states", "program": "our DFT code", "known_error": "In our tests on 61 crystals, our DFT code and VASP agreed within 0.05 eV on a centre and 1 point on a share nine times in ten, but another choice of orbitals often changes a share by 10 to 60% of itself, and typically moves a centre by 0.1 eV, or by 0.3 for an early metal's d and 0.7 for a metal's p."}, "notes": ["Our DFT code projects the states on free atoms' orbitals, made orthogonal by Löwdin's method, and our own script averages over energy, so counts and shares are approximate.", "A shell's centre is the mean energy of the middle 80% of its filled states, over all its element's atoms, and its marks are the means around their 10% and 90% points. Its count includes its share of the bonds, so a formally empty shell has one too.", "Energies are from the Fermi level, and states are counted down to −17 eV. A shell may have gaps between its marks, so its centre is a mean and needn't be a level. Weight in a distant band can pull a mark far out, and the centre too.", "Densities of states are of both spins, and are converged to about 5%, except beside narrow peaks and in dips. Those at the Fermi level are averaged over about 0.1 eV, so beside a steep edge they take in its tail.", "The rest of the states lies in shells that aren't named, such as most elements' outer s, or in no orbital, as between the atoms. Most metals' empty p shells aren't projected on, so their neighbours' counts and shares take in part of that weight.", "The empty d shell of Ca is projected on for the shares, and not for the counts.", "The d shell of Ca is wide enough to take in part of the neighbours' states, so its weight at the Fermi level can be too high.", "These states are calculated without spin–orbit coupling, which would split In 5p."], "values": {"filled_shells": {"In 5s": {"electrons_per_atom": 1.2, "centre_eV": -5.16, "lower_mark_eV": -8.5, "upper_mark_eV": -1.4}, "In 5p": {"electrons_per_atom": 2.0, "centre_eV": -3.15, "lower_mark_eV": -7.4, "upper_mark_eV": -0.5}}, "states_at_the_fermi_level_per_eV_per_atom": 0.38, "mean_states_per_eV_per_atom_in_ranges_from_the_fermi_level": {"−1.5 to 0 eV": 0.46, "−0.3 to 0 eV": 0.41, "0 to 0.3 eV": 0.41, "0 to 1.5 eV": 0.45}, "shares_at_the_fermi_level_percent": {"In 5p": 68, "In 5s": 21, "Ca 3d": 7, "the rest": 4}, "states_at_the_fermi_level_per_eV_per_atom_of_its_element": {"Ca 3d": 0.26, "In 5s": 0.091, "In 5p": 0.29}}, "structure": {"cell": {"a": 9.51, "c": 19.673}, "sites": [["Ca", "6c", 0, 0, 0.2821], ["In", "6c", 0, 0, 0.1029], ["In", "9d", 0.5, 0, 0.5], ["In", "18f", 0.2995, 0, 0], ["In", "18h", 0.1222, 0.8778, 0.4442]], "relaxed_in": "r²SCAN", "starting_structure": "a calculated one from the Alexandria database"}, "ground_state": {"method": "r²SCAN", "program": "our DFT code", "energy_above_hull_meV_per_atom": 50, "magnetic_order": "none"}, "notes_on_the_results": {"notes": ["Within 1.5 eV of the Fermi level the density of states, per eV and atom and averaged over about 0.1 eV, is highest (0.55) at +1.40 eV. Within 1.5 eV of the Fermi level it is lowest (0.38) at −0.05 eV."]}, "run_times": {"this_property": ["Our DFT code, r²SCAN single point with density of states, 2 runs (19 atoms, 5×5×5 k-mesh, 9×9×9 k-mesh for the density of states): 65 to 79 s each on 16 vCPUs (Intel Xeon).", "Of these, the runs added for the analysis of the shells (methods run: r²SCAN) used 21 vCPU-minutes.", "Of these, the runs added for the analysis of the Fermi level (methods run: r²SCAN) used 17 vCPU-minutes.", "A calculation may also rest on runs that weren't added for it."]}}